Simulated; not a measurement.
{"formula": "PuGeF6", "space_group": "R-3m", "property": "relaxed structure and formation energy", "method": {"name": "r²SCAN+U (U = 1 eV on Pu)", "program": "dft", "known_error": "On 18 oxides and halides of Np and Pu in our tests, each left out of the fit of its elements' energies, it missed measured formation enthalpies by 0.04 eV per atom on average, but, partly against estimated enthalpies, it put some halides 0.05 to 0.27 too low."}, "notes": ["A learned potential took the relaxation's first steps, and DFT finished it. No distortion of lower symmetry was looked for, except any that an order of spins or orbitals brings, so the crystal may be unstable against one.", "The values with spin–orbit coupling rest on a further run, with no atom moved and the spins started along c. All the others leave it out.", "The hull is built from a list of measured and predicted phases of these elements, in the same method. Most of those were relaxed by a learned potential and then loosely by DFT, which in a few left the potential's cell as it was.", "The energies of the metals with a U, and of O₂, F₂ and Cl₂, each have a shift that is fitted to measured formation enthalpies.", "The density takes Pu's mass number as 244.", "The formation energy is relative to Pu's fitted energy, diamond Ge and F₂'s fitted energy.", "Our list of phases has no other structure of this formula, so none was compared.", "The moments on plutonium are the spins alone, without the orbital moment, which opposes the spin and is usually as large or larger. The real moments on plutonium, and their order, may be quite different, or they may vanish.", "Plutonium has no stable isotope, so this crystal is radioactive.", "Its gap is called direct or indirect in the zone of the magnetic cell, which is twice as large as the crystal's primitive cell and folds its bands.", "The formation energy isn't corrected for spin–orbit coupling.", "In our tests on NpO₂ and PuO₂, the gap in r²SCAN+U was 0.9 to 1.4 eV too narrow (against the measured gaps in McCleskey et al., J. Appl. Phys. 113, 013515, 2013).", "r²SCAN+U can choose the wrong magnetic order, or give one to a crystal that really has none."], "caution": "Some of these results are doubtful; see the notes after them.", "values": {"formation_energy_eV_per_atom": -3.101, "energy_above_hull_meV_per_atom": 256, "band_gap_eV": 1.22, "gap_is_direct": false, "least_direct_gap_eV": 1.37, "density_g_per_cm3": 4.27, "volume_Å3_per_atom": 20.94, "magnetic_order": "antiferromagnetic", "kind_of_order_is_decided_in_this_method": true, "net_moment_μB_per_formula_unit": 0.0, "band_gap_with_spin_orbit_eV": 1.41, "dimensions_of_bonding": 3, "is_polar": false, "nearest_neighbours_Å": {"Pu–F": 2.17, "Ge–F": 2.21}, "neighbours": {"Pu": "6 F at 2.17 Å [PuF₆ octahedron]", "Ge": "6 F at 2.21 Å [GeF₆ octahedron]", "F": "1 Pu at 2.17 Å and 1 Ge at 2.21 Å"}, "lowest_mixture_of_other_formulas": [{"formula": "PuGeF7", "space_group": "P2_1", "share_of_atoms": 0.844, "formation_energy_eV_per_atom": -3.352, "structure_is_by_analogy": true}, {"formula": "PuF3", "space_group": "P6_3cm", "share_of_atoms": 0.125, "formation_energy_eV_per_atom": -4.229, "structure_is_by_analogy": true}, {"formula": "Ge", "share_of_atoms": 0.031}], "energy_above_that_mixture_meV_per_atom": 256}, "structure": {"cell": {"a": 6.092, "c": 15.638}, "sites": [["Pu", "3a", 0, 0, 0], ["Ge", "3b", 0, 0, 0.5], ["F", "18h", 0.1639, 0.8361, 0.084]], "relaxed_in": "r²SCAN+U (U = 1 eV on Pu)", "before_relaxation": {"source": "a calculated one from the Alexandria database", "space_group": "Fm-3m", "cell": {"a": 8.77}, "sites": [["Pu", "4a", 0, 0, 0], ["Ge", "4b", 0.5, 0.5, 0.5], ["F", "24e", 0.2475, 0, 0]]}}, "notes_on_the_results": {"notes": ["The crystal's relaxation began in space group Fm-3m with 8 atoms in the primitive cell, and didn't keep that symmetry.", "Through its 6 F, Pu shares corners with 6 Ge. Through its 6 F, Ge shares corners with 6 Pu.", "Occupations of the f shells' natural orbitals, out of 1 for each spin, with U = 1 eV on Pu: Pu, majority 0.99 × 4, 0.15 × 2, 0.09 and minority 0.10 × 2, 0.09, 0.04 × 2, 0.03, 0.00. These 5f orbitals are found without spin–orbit coupling, which would mix them, so the real states are combinations of them.", "The electrons with a U may settle in several states, and this is the lowest that a search found in this cell. The orbitals with a U have less symmetry than the starting structure, and the atoms were free to follow. An order of f orbitals can distort a crystal far more here than it really does."]}, "run_times": {"relaxation_and_ground_state": ["The learned potential PET-OMat, first guess at the structure, which DFT may not use (8 atoms): 11 s on 4 vCPUs (AMD EPYC).", "r²SCAN+U single point, 12 runs (spin-polarised): from 12 s (8 atoms, 4×4×4 k-mesh) to 94 s (16 atoms, 108 k-points) on 4 vCPUs (Intel Xeon), summing to 8.2 min.", "r²SCAN+U search for the lowest filling of the orbitals, 3 runs (16 k-points, spin-polarised, light settings): from 21 s (16 atoms) to 95 s (8 atoms) on 4 vCPUs (Intel Xeon), summing to 3.4 min.", "r²SCAN+U relaxation, 2 runs (8 atoms, 4×4×4 k-mesh, spin-polarised): 1.7 min (8 steps) and 3.1 min (7 steps) on 4 vCPUs (Intel Xeon).", "r²SCAN+U relaxation (8 atoms, 60 k-points, spin-polarised, 5 steps): 37 s on 16 vCPUs (Intel Xeon).", "r²SCAN+U single point with band energies, 2 runs (16 atoms, 108 k-points, spin-polarised): 21 s (bands at 17 k-points) and 37 s (bands at 40 k-points) on 16 vCPUs (Intel Xeon).", "r²SCAN+U single point with band energies (16 atoms, 25 k-points, bands at 10 k-points, spin-polarised): 50 s on 4 vCPUs (Intel Xeon).", "r²SCAN+U+SOC single point with band energies, 2 runs (16 atoms, 25 k-points): 89 s (bands at 10 k-points) and 4.6 min (with a search for the band edges over many further k-points) on 16 vCPUs (Intel Xeon).", "Together these used 3.2 vCPU-hours."]}}